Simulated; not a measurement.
{"formula": "Zn2SiO4", "space_group": "I-42m", "property": "surface energy and band edges", "of": {"face": "(1 0 0)", "termination": "2 O, with Zn2Si at 0.95 Å beneath it as cut"}, "method": {"name": "r²SCAN on a slab, with HSE06 for the band edges that are marked so", "program": "dft", "known_error": "In our tests on ten faces, ionisation energies were on average 0.4 eV off in HSE06 and 0.8 in r²SCAN, and up to 1.1 and 1.7 too low (MgO), and seven faces' affinities 0.3 and 0.4 eV off on average, and up to 0.9 and 1.2; the surface energy is untested."}, "notes": ["The band edges are the crystal's own, and leave out the face's states in the gap.", "The cut breaks 11.0 Zn–O (1.97 Å) bonds per nm², for the two new faces together.", "The slab is bare and stoichiometric. A learned potential (PET-OMat) chose its cut and starting positions, from which r²SCAN relaxed it, with its middle held. A reconstruction may have been missed.", "The remaining notes are on the crystal's structure and ground state.", "The gap in r²SCAN is typically 20 to 30% too narrow, by our tests."], "caution": "The crystal's structure or ground state is in some doubt; see the notes after the results.", "values": {"surface_energy_J_per_m2": 1.01, "ionisation_energy_eV": 8.65, "electron_affinity_eV": 5.36, "ionisation_energy_hse06_eV": 9.6, "electron_affinity_hse06_eV": 4.98, "gap_at_face_eV": 2.66, "filled_surface_states_above_valence_top_eV": 0.62, "tensile_surface_stress_averaged_over_directions_N_per_m": -0.9, "outer_atoms_move_out_from_slab_middle_A": {"O": 0.03}}, "structure": {"cell": {"a": 4.727, "c": 7.692}, "sites": [["Zn", "4d", 0, 0.5, 0.25], ["Si", "2a", 0, 0, 0], ["O", "8i", 0.2, 0.2, 0.1215]], "relaxed_in": "r²SCAN", "starting_structure": "a calculated one from the Alexandria database", "slab": {"atoms": 56, "thickness_A": 18.9, "surface_cell": {"a": 4.73, "b": 7.69, "gamma": 90.0}}}, "ground_state": {"method": "r²SCAN", "program": "dft", "energy_above_hull_meV_per_atom": 30, "magnetic_order": "none"}, "notes_on_the_results": {"notes": ["The remaining notes are on the crystal's structure and ground state.", "The crystal lies 30 meV per atom above another structure of this formula, a measured one (COD 9007627) in space group R-3."]}, "run_times": {"this_property": ["The learned potential PET-OMat, first guess at the structure, which DFT may not use (7 atoms): 7 s on 4 vCPUs (Intel Xeon).", "The learned potential PET-OMat, screening and relaxations of candidate slabs, 3 runs (at most 128 atoms): from 64 s (1 face) to 8.7 min (13 faces) on 16 vCPUs, summing to 12 min.", "r²SCAN relaxation in a fixed cell, 6 runs (cell with vacuum): from 11 s (28 atoms, 16 k-points, 5 steps) to 50 s (49 atoms, 8 k-points, 5 steps) on 16 vCPUs, summing to 2.5 min.", "r²SCAN single point, 8 runs: from 17 s (7 atoms, 160 k-points) to 57 s (35 atoms, 15 k-points, cell with vacuum) on 4 vCPUs (Intel Xeon), summing to 4.5 min.", "r²SCAN single point, 4 runs (cell with vacuum): from 30 s (42 atoms, 25 k-points) to 54 s (49 atoms, 10 k-points) on 16 vCPUs, summing to 2.5 min.", "r²SCAN single point with band energies, 3 runs (cell with vacuum): from 21 s (42 atoms, 25 k-points, bands at 24 k-points) to 57 s (77 atoms, 10 k-points, bands at 18 k-points) on 16 vCPUs (AMD EPYC), summing to 1.8 min.", "r²SCAN single point with band energies (7 atoms, 75 k-points, bands at 1 k-point): 8 s on 4 vCPUs (Intel Xeon).", "HSE06 single point with band energies (7 atoms, 75 k-points, bands at 1 k-point): 12 s on 16 vCPUs (Intel Xeon).", "HSE06 single point, 3 runs (cell with vacuum): from 19 s (28 atoms, 9 k-points) to 88 s (35 atoms, 6 k-points) on 16 vCPUs, summing to 2.5 min.", "Together these used 5.9 vCPU-hours.", "These runs were for 3 cuts of its faces together."]}}